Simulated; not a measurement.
{"formula": "Mn11Si5", "space_group": "Pm-3m", "property": "relaxed structure and formation energy", "method": {"name": "r²SCAN", "program": "dft", "known_error": "On magnetic metals in our tests, it missed measured formation enthalpies by 0.08 eV per atom and volumes by 2% on average. Its competing phases and elements may have used one too. Put on one zero, their energies agreed within 0.13 meV per atom in nine of ten, but about one magnetic run in fifty ended in another state."}, "notes": ["A learned potential took the relaxation's first steps, and DFT finished it. No distortion of lower symmetry was looked for, except any that an order of spins or orbitals brings, so the crystal may be unstable against one.", "The hull is built from a list of measured and predicted phases of these elements, in the same method. Most of those were relaxed by a learned potential and then loosely by DFT, which in a few left the potential's cell as it was.", "In our tests the cohesive energies of 22 transition metals missed by 0.4 eV per atom on average, and a compound carries its elements' errors in proportion.", "The states at the Fermi level are averaged over about 0.1 eV.", "A label such as Mn1 counts that element's sites, in the structure's order.", "The formation energy is relative to antiferromagnetic δ-Mn (lower in r²SCAN than its usual form) and diamond Si.", "Our list of phases has no other structure of this formula, so none was compared.", "r²SCAN can give a metal moments that are too large, or that the real one lacks, and can choose the wrong order.", "r²SCAN's large moments on Mn made several metals' volumes over 5% too large in our tests."], "structure": {"cell": {"a": 5.622}, "sites": [["Mn", "3c", 0, 0.5, 0.5], ["Mn", "8g", 0.2461, 0.2461, 0.2461], ["Si", "1a", 0, 0, 0], ["Si", "1b", 0.5, 0.5, 0.5], ["Si", "3d", 0.5, 0, 0]], "relaxed_in": "r²SCAN", "before_relaxation": {"source": "a guess, made by putting other elements into another crystal's structure, and relaxing or resizing it with learned potentials", "space_group": "Pm-3m", "cell": {"a": 5.62}, "sites": [["Mn", "3c", 0, 0.5, 0.5], ["Mn", "8g", 0.2485, 0.2485, 0.2485], ["Si", "1a", 0, 0, 0], ["Si", "1b", 0.5, 0.5, 0.5], ["Si", "3d", 0.5, 0, 0]]}}, "values": {"formation_energy_eV_per_atom": -0.202, "energy_above_hull_meV_per_atom": 129, "cohesive_energy_eV_per_atom": 3.88, "band_gap_eV": 0.0, "states_at_fermi_level_per_eV_per_atom": 0.54, "unenhanced_sommerfeld_coefficient_mJ_per_K2_per_mol_of_atoms": 1.26, "density_g_per_cm3": 6.96, "volume_Å3_per_atom": 11.1, "magnetic_order": "ferrimagnetic", "kind_of_order_is_decided_in_this_method": true, "net_moment_μB_per_formula_unit": 1.0, "dimensions_of_bonding": 3, "is_polar": false, "nearest_neighbours_Å": {"Mn–Si": 2.4, "Mn–Mn": 2.45}, "neighbours": {"Mn1": "8 Mn at 2.45 Å and 6 Si at 2.81 Å", "Mn2": "5 Si (1 at 2.40, 3 at 2.42 and 1 at 2.47 Å) and 9 Mn (3 at 2.45, 3 at 2.77 and 3 at 2.85 Å)", "Si1": "8 Mn at 2.40 Å and 6 Si at 2.81 Å", "Si2": "14 Mn (8 at 2.47 and 6 at 2.81 Å)", "Si3": "12 Mn (8 at 2.42 and 4 at 2.81 Å) and 2 Si at 2.81 Å"}, "lowest_mixture_of_other_formulas": [{"formula": "Mn3Si", "space_group": "I4/mmm", "share_of_atoms": 0.5, "formation_energy_eV_per_atom": -0.283, "structure_is_from": "our own calculations"}, {"formula": "Mn5Si3", "space_group": "P6_3/mcm", "share_of_atoms": 0.5, "formation_energy_eV_per_atom": -0.378, "structure_is_from": "the Materials Project"}], "energy_above_that_mixture_meV_per_atom": 129}, "notes_on_the_results": {"notes": ["The relaxed crystal is itself among the listed phases, one built by analogy with a form of Fe₁₁Si₅."]}, "run_times": {"relaxation_and_ground_state": ["The learned potential PET-OMat, first guess at the structure, which DFT may not use (16 atoms): 8 s on 4 vCPUs (AMD EPYC).", "r²SCAN single point, 10 runs (16 atoms): from 8 s (256 k-points, light settings) to 30 s (500 k-points, spin-polarised) on 4 vCPUs (AMD EPYC), summing to 3.1 min.", "r²SCAN single point, 5 runs (spin-polarised): from 13 s to 23 s (both of those: 32 atoms, 128 k-points, light settings) on 16 vCPUs (AMD EPYC), summing to 87 s.", "r²SCAN relaxation, 6 runs (16 atoms, spin-polarised): from 9 s (256 k-points, 5 steps) to 2.0 min (256 k-points, 10 steps) on 16 vCPUs (AMD EPYC), summing to 5.1 min.", "r²SCAN single point, 38 runs (spin-polarised, light settings): from 29 s to 8.2 min (both of those: 16 atoms, 256 k-points) on 16 vCPUs (AMD EPYC), summing to 2.4 h.", "r²SCAN single point (16 atoms, 256 k-points, spin-polarised, light settings): 97 s on 4 vCPUs (AMD EPYC).", "r²SCAN single point, 4 runs (16 atoms, 256 k-points, spin-polarised, light settings): 4.2 to 6.7 min each on 32 vCPUs (AMD EPYC), summing to 20 min.", "r²SCAN single point, with its SCF unconverged, 3 runs (16 atoms, 256 k-points, spin-polarised, light settings): 7.4 to 9.6 min each on 16 vCPUs (AMD EPYC), summing to 24 min.", "r²SCAN single point, with its SCF unconverged, 2 runs (16 atoms, 256 k-points, spin-polarised, light settings): 8.2 to 9.9 min each on 4 vCPUs (AMD EPYC).", "r²SCAN single point with band energies (16 atoms, 500 k-points, bands at 68 k-points, spin-polarised): 17 s on 16 vCPUs (AMD EPYC).", "r²SCAN single point with band energies (16 atoms, 500 k-points, bands at 2 k-points, spin-polarised): 22 s on 4 vCPUs (AMD EPYC).", "Together these used 59 vCPU-hours."]}}